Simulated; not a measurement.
{"formula": "VRuAs", "space_group": "Pnma", "property": "orbital make-up of the electronic states", "method": {"name": "r²SCAN, with Löwdin's projections of the states", "program": "our DFT code", "known_error": "In our tests on 61 crystals, our DFT code and VASP agreed within 0.05 eV on a centre and 1 point on a share nine times in ten, but another choice of orbitals often changes a share by 10 to 60% of itself, and typically moves a centre by 0.1 eV, or by 0.3 for an early metal's d and 0.7 for a metal's p."}, "notes": ["Our DFT code projects the states on free atoms' orbitals, made orthogonal by Löwdin's method, and our own script averages over energy, so counts and shares are approximate.", "A shell's centre is the mean energy of the middle 80% of its filled states, over all its element's atoms, and its marks are the means around their 10% and 90% points. Its count includes its share of the bonds, so a formally empty shell has one too.", "Energies are from the Fermi level, and states are counted down to −12 eV, or −17 for V 3d, As 4s and As 4p. A shell may have gaps between its marks, so its centre is a mean and needn't be a level. Weight in a distant band can pull a mark far out, and the centre too.", "Densities of states are of both spins, and are converged to about 5%, except beside narrow peaks and in dips. Those at the Fermi level are averaged over about 0.1 eV, so beside a steep edge they take in its tail.", "The rest of the states lies in shells that aren't named, such as most elements' outer s, or in no orbital, as between the atoms. Most metals' empty p shells aren't projected on, so their neighbours' counts and shares take in part of that weight.", "The remaining notes are on the crystal's structure and ground state.", "r²SCAN can give a metal moments that are too large, or that the real one lacks, and can choose the wrong order.", "r²SCAN's large moments on V made several metals' volumes over 5% too large in our tests."], "values": {"filled_shells": {"V 3d": {"electrons_per_atom": 3.9, "centre_eV": -1.6, "lower_mark_eV": -4.7, "upper_mark_eV": -0.4}, "Ru 4d": {"electrons_per_atom": 7.3, "centre_eV": -2.77, "lower_mark_eV": -5.6, "upper_mark_eV": -0.9}, "As 4s": {"electrons_per_atom": 1.5, "centre_eV": -12.55, "lower_mark_eV": -13.2, "upper_mark_eV": -8.9}, "As 4p": {"electrons_per_atom": 3.6, "centre_eV": -5.0, "lower_mark_eV": -6.6, "upper_mark_eV": -2.0}}, "states_at_the_fermi_level_per_eV_per_atom": 0.14, "mean_states_per_eV_per_atom_in_ranges_from_the_fermi_level": {"−1.5 to 0 eV": 1.01, "−0.3 to 0 eV": 0.38, "0 to 0.3 eV": 0.27, "0 to 1.5 eV": 0.64}, "shares_at_the_fermi_level_percent": {"V 3d": 62, "Ru 4d": 26, "As 4p": 7, "As 4s": 1, "the rest": 3}, "states_at_the_fermi_level_per_eV_per_atom_of_its_element": {"V 3d": 0.27, "Ru 4d": 0.11, "As 4s": 0.003, "As 4p": 0.032}}, "structure": {"cell": {"a": 6.185, "b": 3.963, "c": 7.15}, "sites": [["V", "4c", 0.0243, 0.25, 0.1773], ["Ru", "4c", 0.1557, 0.25, 0.5543], ["As", "4c", 0.2665, 0.25, 0.8743]], "relaxed_in": "r²SCAN", "starting_structure": "a calculated one from the Open Quantum Materials Database"}, "ground_state": {"method": "r²SCAN", "program": "our DFT code", "energy_above_hull_meV_per_atom": 18, "magnetic_order": "antiferromagnetic"}, "notes_on_the_results": {"notes": ["Within 1.5 eV of the Fermi level the density of states, per eV and atom and averaged over about 0.1 eV, is highest (1.39) at −1.30 eV. It stays above half of that from −2.68 to −0.28 eV, which reaches beyond those 1.5 eV. Within 1.5 eV of the Fermi level it is lowest (0.14) at the Fermi level.", "The remaining notes are on the crystal's structure and ground state.", "The crystal lies 18 meV per atom above another structure of this formula, one from OQMD in space group F-43m."]}, "run_times": {"this_property": ["Our DFT code, r²SCAN single point with density of states (12 atoms, 270 k-points, 1,683-point k-mesh for the density of states, spin-polarised): 2.7 min on 16 vCPUs (Intel Xeon)."]}}